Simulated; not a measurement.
{"film": "Mo5Si3", "face": "Mo₅Si₃(110)", "precursor": "MoF5", "co_reactants": ["SiH4"], "about": "A calculated cycle of thermal atomic layer deposition (ALD), in growth on one face of the film itself, so it says nothing of nucleation on another material. Its values are calculated, and use a measurement only where they say so. The precursor and the process may never have been tried, and volatility wasn't calculated. * marks an adsorbed species, (g) a gas and (s) a solid. Formulas show which atoms are joined, and no multiple bonds.", "caveat": "In rev-vdW-DF2's tests of this slab with Cl, CO and an adatom, a finer k-mesh than the energies' moved an energy of adsorption by up to 0.01 eV (0.7%), a wider cell (where the site was the same) by 0.010 eV (0.5%), and more held layers by 0.11 eV (5.8%), where the percentages are of those energies' mean size.", "series": ["Thermal ALD on Mo₅Si₃(110) with SiH4, in which the metal's precursor changes", "Thermal ALD on Mo₅Si₃(110) from MoF5, in which the co-reactant changes", "Thermal ALD from MoF5 and SiH4, in which the film or its face changes"], "conditions": "MoF5 at 10 Pa for 2 s, then SiH4 at 100 Pa for 10 s, each followed by 5 s in vacuum. Single MoF5 units are in equilibrium with larger molecules, which are taken to land as such units with no barrier.", "method": {"slab": "The slab was cut from the crystal at rev-vdW-DF2's lattice (a = 9.661, c = 4.905 Å), and is 6.8 Å thick, with its lowest 39% of atoms held and Si outermost. In rev-vdW-DF2 it had the lowest surface energy of 18 endings of 3 low-index faces that aren't polar, each in its smallest cell, at chemical potentials midway between those of the film's equilibria with its two neighbouring solids.", "dft": "Plane-wave PAW DFT in our DFT code. Each adsorbed fragment and each step was calculated alone on a slab about 11 to 14 Å wide. Learned potentials proposed poses and paths, and rev-vdW-DF2 gave the structures and the adsorbates' harmonic vibrations. r²SCAN+rVV10, optB88-vdW and RPBE are single points on those. optB88-vdW is close kin to rev-vdW-DF2, so their agreement shows little. RPBE has no dispersion, and can leave a molecule unbound on those structures, which acts as a false barrier to its landing, so its kinetics means little for bulky precursors.", "network": "The steps were listed by rule: the loss of each ligand, the scissions of small fragments, chosen transfers of H and of ligands, and the ways to volatile products. A step outside that list may be faster. A metal complex or silane that any of our cycles doses is taken only in the pose in which it lands, even where a step makes it on the face. Some have a form that is lower by 0.2 to about 2 eV, so such a step can be far too slow.", "rates": "Harmonic transition-state theory, on the adsorbates' own modes less a saddle's lowest, with those under 50 cm⁻¹ raised to that, and ideal gases with their full entropy. There's no tunnelling, and equivalent paths count once. Diffusion and a molecule's landing in its adsorbed state are assumed to have no barrier. An atom joins or leaves a solid, with no barrier, as a bare adatom. On a flat face a lone one usually lies well above the solid, so the last ligand may leave more easily at a real step or island. A metal atom can also do so with one of the face's O, as at a kink, and in a further run with one halogen. Either can give etching, which may or may not be real. Where DFT's layers of a compound film's own elements, or of Al or Zn, gather into islands, atoms also pass straight between those and the solids, which can speed etching as well as growth, though a step's values are a lone adatom's. Other atoms first have to leave theirs.", "simulation": "Our own mean-field rate equations, with 15 sites a nm² and nothing fitted to measurements, ran from the clean face for up to 100 cycles. Residues can go on building up for thousands, so even a growth that isn't marked as still changing may later fall, or stop. By-products never return, one with a metal, Si or B but no C or H leaves no faster than its vapour pressure in that functional allows (where it isn't also a reactant, and the calculated solids and 100 Pa of O2 can make it up; RPBE's is often many powers of ten above the others', and can give false etching), and the face keeps its structure. In a cycle, residues stay on top and block the face, and a solid that their chemical potentials favour is only noted. The precursor was also run by itself, on the steps that all its cycles on this face share, and once more with its metal's carbides, nitrides, oxides and phosphides free to grow and one atomic layer of the film within reach. Any carbon of its own can also become graphite, with no barrier, in a third such run, and in no other. In those three its own O, and its N except on a nitride, are crowded as its other fragments are. No other solid has a surface of its own, so the model can miss the growth of an oxide that ends a real window. The cycles ended sooner only where they repeated exactly, or were very slow to integrate. Any others are marked as still changing if their deposit varied by over 5% plus 0.005 atoms a nm² in the last 30, unless they swing. A swing's mean can depend on the time steps. The metal and each calculated compound of the film's two elements can grow, with no barrier to nucleation or to mixing, though a bare metal atom reaches a compound only through its pure solid, and one atomic layer of the earlier film can react in each cycle, or in the whole of a reactant's run by itself. Many windows rest on that depth. Si or B that nothing takes up stays adsorbed, so its dose limits itself by assumption. Bare foreign adatoms that are under 1e-20 a site name no solid, unless the face also holds islands of them, or bare carbon chains.", "crowding": "A fragment's binding weakens as in DFT's layers of it, or of one with the same two or more atoms other than H, and steeply beyond the densest, which a small cell can make too sharp for a large ligand. Any other, and NH3, is raised by the layer's spreading pressure times its van der Waals footprint, and if it's volatile by at most its binding. Any attraction in DFT's layers is left out, unless single atoms gather into islands. A gas with a calculated vapour pressure counts as volatile above 1e-4 Pa, a sharp switch that can itself start or stop the growth. Only this cycle's own layers lend their curves, so another cycle on this face may crowd the same fragment differently. A molecule that may lie on top of the layer takes almost no room, so one that evaporates slowly can pile up past a layer. A metal complex's saddle is raised as its reactants are, and any other by the mean of its two sides. There are no hydrogen bonds between unlike species, so NH3 and H2O are hindered too much. In 5678 of our rev-vdW-DF2 calculations of a fragment or a saddle in a layer of another, made after this rule was chosen, the mean rise was 0.52 eV, and 0.80 eV by this rule, whose mean error was 0.50 eV (77% of the rises' mean size). 40% of those layers were of O, CO, Cl or F, and 75% on pure metals. A full layer can jam, since a step's products need their whole size in it, which can give a false lack of growth. Growth can be very sensitive to those sizes: making one residue 7% smaller cut one cycle's a hundredfold, and giving fragments that differ only in H their own sizes, in place of one, moved some onsets by over 200 K, in several functionals alike. The model also assumes that H crowds only H, that bare metal atoms crowd only each other, that a co-reactant's own O, N, halogen, Si, B, Al or Zn species crowd only each other (but for O beside a halide or oxide precursor), and that all the rest crowd each other. In DFT's layers those groups do crowd each other. The assumption stands in for a real layer's defects and for reactions on top of it, so the groups' amounts can add up to more than a real face holds. One further run has a single group."}, "checks_against_measurements": ["This model missed our pass mark against published processes (70% of each outcome right, and temperatures within 50 K, better than guessing their median and 75% in order). So did an earlier version, whose cases guided its changes. It ran at its own doses, on flat faces, and is fitted to no case, but wasn't built blind to any. Growth counted, self-limited or not, at any temperature that the paper tried, unless one foreign solid stayed favoured. The figures are rev-vdW-DF2's. Its new cases are too few for a pass. Of 6 processes that grew the metal, it grew it in 3, but all of those are just old cases with one more dose. In 6 that grew an oxide or a nitride, it grew no metal, but nothing else either. For 7 precursors, its temperatures of decomposition were a mean 219 K from the published ones (42% of the absolute temperature; +162 K with its sign), or 120 K (23%; +40 K) if their carbon can become graphite, against 85 K for guessing their median. Many of the published ones are only upper bounds, and one is disputed. On the old cases, which are no test of the changes, it grew the metal in 19 of the 24 that did (RPBE in 4, and rev-vdW-DF2 in 2 if every adsorbate crowds every other), and wrongly in 3 of the 11 that didn't. It was off by 78 K (16%; +58 K) in 18 lowest reported temperatures of growth, against 47 K for guessing, and by 267 K (50%; +255 K) in 8 of decomposition, or 126 K (24%; +37 K) with graphite, against 86 K. Temperatures outside 50 to 650 °C count as those ends, and without graphite 9 of the 15 precursors didn't decompose below 650 °C. Most of the processes that grew the metal burn the ligands of Ru, Rh or Ir, and none confirms the model's growth from a chloride, or of a silicide or an aluminide.", "The model also missed our pass mark on published processes for Co, Cu, Ni, Pt, W and four nitrides, with no silicide or aluminide among them. They were listed beforehand, but the model was then changed after runs on closely related cycles, and a few weren't calculated. In rev-vdW-DF2 it grew the metal in 13 of 15 that did (7 if every adsorbate crowds every other, and 4 in RPBE), though two of those were only a Cu precursor's own decomposition. The count stayed at 13 until more of nitrogen's steps were added, which made it 14, but that came after these results had been seen, so the gain is no test. It grew the metal in just 2 of 12 more that had been set aside as poorer tests. It grew a conducting nitride in 2 of 10 that did, and only from 450 °C. Of 28 that gave an oxide, another nitride or nothing, it wrongly grew the conductor in 11 (4 with that crowding), and nothing in 14. With O₂ or O₃ as the only co-reactant, all 12 processes of Co, Cu, Ni and W really gave oxides, but it gave the metal in 7. It was off by a mean 122 K (23% of the absolute temperature; +89 K with its sign) in 11 lowest reported temperatures of growth, most of all on the nitrides, against 79 K for guessing their median. In 11 temperatures of decomposition, many only bounds and none on Cu or Ni, it was off by 264 K (51%; +264 K), or 135 K (26%; +84 K) with graphite, against 66 K. Those figures count as 650 °C the 2 that didn't grow below that, and the 7 that didn't decompose (1 with graphite).", "Against the tabulated enthalpies of 26 whole reactions of 12 precursors (halides, carbonyls and RuO₄), for each molecule of precursor, the mean absolute error was 1.57 eV (47% of the mean size) in rev-vdW-DF2, 1.59 (47%) in r²SCAN+rVV10, 1.94 (57%) in optB88-vdW and 1.76 (52%) in RPBE. Every one was too far uphill in every method, so the methods' spread doesn't show this error. VASP repeated three of them in all but RPBE, and was a further 0.05 to 0.36 eV uphill (2% to 13% of the error). In rev-vdW-DF2, 93 differences between them of over 0.3 eV (5.1 on average) were 15% off, and 95% had the right sign. So rev-vdW-DF2 missed our pass mark (0.5 eV and 15%). For 3 that burn two precursors' ligands, the mean absolute error was 5.53 eV (8.9% of the mean size) in rev-vdW-DF2, 4.46 (7.1%) in r²SCAN+rVV10, 5.67 (9.1%) in optB88-vdW and 4.88 (7.8%) in RPBE. So rev-vdW-DF2 missed our pass mark (the same).", "Against 15 barriers of small molecules on Ru, Rh, Ir and NiAl, derived from measurements (three are those of functionals that match molecular beams, one of them RPBE), the mean absolute error was 0.41 eV (46% of the mean size) in rev-vdW-DF2, 0.50 (55%) in r²SCAN+rVV10, 0.35 (39%) in optB88-vdW and 0.16 (18%) in RPBE. On average rev-vdW-DF2 put the 7 from the gas 0.56 eV (77%) too low, the 5 splittings on the surface 0.29 eV (31%) too low and the 3 recombinations 0.28 eV (22%) too high. In rev-vdW-DF2, 29 differences between them of over 0.2 eV (0.87 on average) were 58% off, and 86% had the right sign. So rev-vdW-DF2 missed our pass mark (0.2 eV and 25%, with differences under 50% off and 85% right in sign). RPBE met it. Trends between faces are barely tested. No measured case had a halogen, a precursor or a large ligand, or was on Mo or a silicide.", "Against 9 binding energies of H, O and small molecules on Ru, Rh and Ir, derived from measurements, the mean absolute error was 0.33 eV (29% of the mean size) in rev-vdW-DF2, 0.49 (43%) in r²SCAN+rVV10, 0.33 (29%) in optB88-vdW and 0.29 (25%) in RPBE. In rev-vdW-DF2, all of them were too strong. RPBE's error is mostly that of NH₃ and two alkanes, which it binds too weakly or not at all. In rev-vdW-DF2, 7 differences between them of over 0.2 eV (0.61 on average) were 25% off, and 100% had the right sign. So rev-vdW-DF2 missed our pass mark (0.2 eV and 25%, with differences under 50% off and 85% right in sign). Trends between faces are barely tested. No measured case had a halogen, a precursor or a large ligand, or was on Mo or a compound."], "this_network": {"fragments": 27, "steps": {"with a saddle": 32, "with no saddle on their lowest proposed path": 1, "with an estimated top": 2, "dropped, since a fragment of theirs falls apart by itself": 1}, "layers": 7}, "how_steps_are_given": "Each functional's list is the reaction energy and the barrier (electronic, in eV), and log10 of the rate constant per second at 200, 300 and 400 °C. All are for the bare face, and count from reactants that lie apart, so crowding changes them. A rate is the constant times each reactant's coverage, and a landing's is for one site at its dose's pressure. The bonds and the prefactor are rev-vdW-DF2's, and the prefactor goes with the electronic barrier at 300 °C. The lists of fastest steps rank only scissions, chosen transfers and desorption, and not additions or most other reverse steps, which may be faster.", "cycle": {"simulation": "rev-vdW-DF2's at 300 °C", "outcome": "self-limited growth, off the film's composition; a dose converts or removes nearly all of the main solid within reach, so the amounts may depend on that assumed depth", "its last cycle's balance for each Mo atom, to two figures, without traces but with side reactions, which an endless supply of gas can make huge": "82 MoF5(g) + 27 SiH4(g) → MoSi2(s) + 1.8 MoF6(g) + 80 MoF4(g) + 16 SiF4(g) + 4.3 SiH2F2(g) + 4.5 SiF2(g) + 0.049 SiH3F(g) + 50 H2(g)", "route": "One closed route along that cycle's net flows, for one unit of MoSi2. Others run beside it, so its net reaction needn't be the balance.", "net": {"reaction": "MoF5(g) + 13/4 SiH4(g) → MoSi2(s) + 5/4 SiF4(g) + 13/2 H2(g)", "electronic energy, and free energy at 200, 300 and 400 °C with each gas at 1 bar, in eV": {"rev-vdW-DF2": [-7.63, -9.14, -9.42, -9.72], "r²SCAN+rVV10": [-7.91, -9.42, -9.7, -10.0], "optB88-vdW": [-7.04, -8.55, -8.83, -9.13], "RPBE": [-6.52, -8.03, -8.31, -8.6]}, "agreement": "The functionals agree on the sign at 300 °C, where they differ by up to 1.39 eV, or 15% of its mean size.", "by_other_methods": {"about": "Enthalpy at 298 K, partly from measurement. The gases and the solid's free atoms are in each method, in Gaussians, with rev-vdW-DF2's vibrations. The atoms condense by their elements' measured enthalpies of sublimation (CRC Handbook, 2000), and a compound forms from its elements in rev-vdW-DF2. It has no spin–orbit coupling, whose lowering of a heavy atom would put deposition further downhill. No rate or simulation uses it. Against the tabulated enthalpies of 12 reductions of gaseous halides and oxides by H₂, the mean absolute error was 0.46 eV (20% of the mean size) in ωB97M-V, 0.55 (23%) in ωB97M(2) and 0.35 (15%) in CCSD(T). So ωB97M-V missed our pass mark (0.5 eV and 15%). On the 26 reactions by which the slabs' methods were checked, the mean absolute error was 0.72 eV (21% of the mean size) in ωB97M-V, 0.85 (25%) in ωB97M(2) and 0.32 (9.4%) in CCSD(T). On the 3 that burn ligands, the mean absolute error was 1.68 eV (2.7% of the mean size) in ωB97M-V, 1.68 (2.7%) in ωB97M(2) and 0.32 (2.1%) in CCSD(T) (on the 1 that gave a value). No scored case had Rh or Ir.", "enthalpy_at_25_°C_eV": {"CCSD(T)": -9.96, "ωB97M-V": -9.06, "ωB97M(2)": -8.89}}}, "doses": [{"dose": "MoF5", "sum": "MoF5(g) + 5/4 Si* → Mo(s) + 5/4 SiF4(g)", "steps": [{"step": "MoF5(g) → MoF5*", "rev-vdW-DF2": [-2.6, 0.0, 3.8, 3.7, 3.7], "r²SCAN+rVV10": [-2.86, 0.0, 3.6, 3.7, 3.7], "optB88-vdW": [-2.7, 0.0, 3.8, 3.7, 3.7], "RPBE": [-1.17, 0.0, 3.8, 3.7, 3.7]}, {"step": "MoF5* → MoF4* + F*", "rev-vdW-DF2": [-0.16, 0.04, 12.3, 12.4, 12.4], "r²SCAN+rVV10": [-0.06, 0.06, 12.1, 12.2, 12.3], "optB88-vdW": [-0.16, 0.04, 12.3, 12.4, 12.4], "RPBE": [-0.35, 0.0, 12.8, 12.8, 12.8], "bonds_at_the_saddle": "Mo–F 2.65 Å", "log10_prefactor": 12.7}, {"step": "MoF4* → MoF3* + F*", "note": "In DFT further bonds parted beyond its top.", "rev-vdW-DF2": [-0.81, 0.2, 10.4, 10.7, 11.0], "r²SCAN+rVV10": [-0.93, 0.06, 11.9, 12.0, 12.0], "optB88-vdW": [-0.73, 0.26, 9.8, 10.2, 10.6], "RPBE": [-0.84, 0.2, 10.4, 10.7, 11.0], "bonds_at_the_saddle": "Mo–F 2.32 Å", "log10_prefactor": 12.5}, {"step": "MoF3* → MoF2* + F*", "rev-vdW-DF2": [-0.34, 0.21, 10.9, 11.3, 11.6], "r²SCAN+rVV10": [-0.32, 0.19, 11.1, 11.4, 11.7], "optB88-vdW": [-0.32, 0.19, 11.1, 11.4, 11.7], "RPBE": [-0.53, 0.17, 11.3, 11.6, 11.8], "bonds_at_the_saddle": "Mo–F 2.38 Å", "log10_prefactor": 13.1}, {"step": "MoF2* → MoF* + F*", "note": "Its lowest proposed path had no saddle. Any further barrier is the height of a pose on that path over the lowest one.", "rev-vdW-DF2": [-0.46, 0.04, 12.3, 12.4, 12.4], "r²SCAN+rVV10": [-0.46, 0.03, 12.3, 12.4, 12.4], "optB88-vdW": [-0.43, 0.05, 12.2, 12.3, 12.3], "RPBE": [-0.61, 0.03, 12.4, 12.4, 12.5], "log10_prefactor": 12.7}, {"step": "MoF* → Mo* + F*", "rev-vdW-DF2": [0.84, 1.42, -2.7, -0.1, 1.8], "r²SCAN+rVV10": [0.84, 1.46, -3.2, -0.4, 1.5], "optB88-vdW": [0.85, 1.41, -2.6, 0.0, 1.8], "RPBE": [0.9, 1.64, -5.0, -2.0, 0.1], "bonds_at_the_saddle": "Mo–F 4.12 Å", "log10_prefactor": 12.4}, {"step": "Si* + F* → SiF*", "times": "5/4", "rev-vdW-DF2": [-0.5, 0.59, 6.4, 7.5, 8.2], "r²SCAN+rVV10": [-0.5, 0.8, 4.2, 5.7, 6.7], "optB88-vdW": [-0.55, 0.52, 7.2, 8.1, 8.8], "RPBE": [-0.45, 0.83, 3.8, 5.4, 6.5], "bonds_at_the_saddle": "F–Si 2.04 Å", "log10_prefactor": 12.7}, {"step": "SiF* + F* → SiF2*", "times": "5/4", "rev-vdW-DF2": [-0.5, 0.43, 7.5, 8.3, 8.9], "r²SCAN+rVV10": [-0.52, 0.51, 6.7, 7.7, 8.3], "optB88-vdW": [-0.54, 0.41, 7.7, 8.5, 9.0], "RPBE": [-0.5, 0.54, 6.4, 7.4, 8.1], "bonds_at_the_saddle": "Si–F 2.67 Å", "log10_prefactor": 12.1}, {"step": "SiF2* + F* → SiF3*", "times": "5/4", "rev-vdW-DF2": [-0.21, 0.36, 8.6, 9.3, 9.8], "r²SCAN+rVV10": [-0.3, 0.35, 8.7, 9.4, 9.8], "optB88-vdW": [-0.24, 0.38, 8.5, 9.2, 9.6], "RPBE": [-0.12, 0.39, 8.3, 9.0, 9.5], "bonds_at_the_saddle": "F–Si 2.16 Å", "log10_prefactor": 12.5}, {"step": "SiF3* + F* → SiF4*", "times": "5/4", "rev-vdW-DF2": [0.46, 1.28, -1.2, 1.2, 2.9], "r²SCAN+rVV10": [0.44, 1.29, -1.2, 1.2, 2.9], "optB88-vdW": [0.44, 1.28, -1.1, 1.3, 3.0], "RPBE": [0.09, 1.17, 0.1, 2.3, 3.8], "bonds_at_the_saddle": "Si–F 1.73 Å", "log10_prefactor": 12.5}, {"step": "SiF4* → SiF4(g)", "times": "5/4", "rev-vdW-DF2": [0.22, 0.22, 12.9, 13.1, 13.1], "r²SCAN+rVV10": [0.28, 0.28, 12.4, 12.7, 12.9], "optB88-vdW": [0.3, 0.3, 12.1, 12.4, 12.7], "RPBE": [-0.09, 0.0, 13.0, 13.1, 13.1], "log10_prefactor": 15.0}, {"step": "Mo* → Mo(s)", "reaction_energy_eV": {"rev-vdW-DF2": -1.62, "r²SCAN+rVV10": -1.6, "optB88-vdW": -1.6, "RPBE": -1.41}}]}, {"dose": "SiH4", "sum": "Mo(s) + 13/4 SiH4(g) → MoSi2(s) + 13/2 H2(g) + 5/4 Si*", "steps": [{"step": "SiH4(g) → SiH4*", "times": "13/4", "rev-vdW-DF2": [-1.12, 0.0, 5.2, 5.1, 5.1], "r²SCAN+rVV10": [-1.26, 0.0, 5.2, 5.1, 5.1], "optB88-vdW": [-1.0, 0.0, 5.2, 5.1, 5.1], "RPBE": [-0.52, 0.0, 5.2, 5.1, 5.1]}, {"step": "SiH4* → SiH3* + H*, with no saddle by assumption", "times": "13/4", "note": "Many starts of SiH4* fell apart as they relaxed on the learned potential PET-MAD, so the simulation lets it split and rejoin with no saddle, beside any path that has one. DFT didn't test that.", "reaction_energy_eV": {"rev-vdW-DF2": -0.72, "r²SCAN+rVV10": -0.73, "optB88-vdW": -0.76, "RPBE": -0.71}}, {"step": "SiH3* → SiH2* + H*", "times": "13/4", "rev-vdW-DF2": [0.0, 0.61, 6.9, 7.9, 8.7], "r²SCAN+rVV10": [0.0, 0.59, 7.1, 8.1, 8.8], "optB88-vdW": [0.0, 0.64, 6.5, 7.6, 8.4], "RPBE": [0.01, 0.56, 7.4, 8.3, 9.0], "bonds_at_the_saddle": "Si–H 1.83 Å", "log10_prefactor": 13.3}, {"step": "SiH2* → SiH* + H*", "times": "13/4", "rev-vdW-DF2": [-0.3, 0.32, 9.5, 10.0, 10.4], "r²SCAN+rVV10": [-0.38, 0.19, 10.9, 11.2, 11.4], "optB88-vdW": [-0.24, 0.39, 8.8, 9.4, 9.9], "RPBE": [-0.25, 0.24, 10.3, 10.7, 10.9], "bonds_at_the_saddle": "Si–H 1.88 Å", "log10_prefactor": 12.8}, {"step": "SiH* → Si* + H*", "times": "13/4", "rev-vdW-DF2": [0.0, 0.35, 9.8, 10.4, 10.8], "r²SCAN+rVV10": [0.0, 0.4, 9.2, 9.9, 10.4], "optB88-vdW": [0.08, 0.36, 9.7, 10.3, 10.7], "RPBE": [-0.04, 0.26, 10.7, 11.2, 11.5], "bonds_at_the_saddle": "Si–H 2.01 Å", "log10_prefactor": 13.5}, {"step": "3 Mo(s) + Si* → Mo3Si(s)", "times": "1/3", "reaction_energy_eV": {"rev-vdW-DF2": -1.43, "r²SCAN+rVV10": -1.61, "optB88-vdW": -1.33, "RPBE": -1.43}}, {"step": "5/4 Mo3Si(s) + Si* → 3/4 Mo5Si3(s)", "times": "4/15", "reaction_energy_eV": {"rev-vdW-DF2": -0.93, "r²SCAN+rVV10": -1.01, "optB88-vdW": -0.9, "RPBE": -0.94}}, {"step": "1/7 Mo5Si3(s) + Si* → 5/7 MoSi2(s)", "times": "7/5", "reaction_energy_eV": {"rev-vdW-DF2": -0.76, "r²SCAN+rVV10": -0.83, "optB88-vdW": -0.7, "RPBE": -0.74}}, {"step": "2 H* → H2*", "times": "13/2", "note": "Its top is the highest of several saddles.", "rev-vdW-DF2": [1.01, 1.18, 2.1, 4.3, 6.0], "r²SCAN+rVV10": [1.17, 1.29, 0.9, 3.4, 5.2], "optB88-vdW": [0.96, 1.14, 2.5, 4.7, 6.3], "RPBE": [0.86, 1.11, 2.8, 5.0, 6.5], "bonds_at_the_saddle": "H–H 0.76 Å", "log10_prefactor": 14.8}, {"step": "H2* → H2(g)", "times": "13/2", "rev-vdW-DF2": [0.06, 0.06, 11.4, 11.4, 11.3], "r²SCAN+rVV10": [0.05, 0.05, 11.5, 11.4, 11.4], "optB88-vdW": [0.07, 0.07, 11.3, 11.2, 11.2], "RPBE": [-0.01, 0.0, 12.2, 12.0, 11.8], "log10_prefactor": 11.9}]}]}, "competing_reactions": {"fastest_steps_of_each_reactant_and_ligand": {"MoF5*": [{"step": "MoF5* → MoF4* + F*", "values": "as above"}, {"step": "MoF5* + Si* → MoF4* + SiF*", "rev-vdW-DF2": [-0.66, 0.2, 2.6, 4.2], "r²SCAN+rVV10": [-0.56, 1.54, -2.7, 0.2, 2.2], "optB88-vdW": [-0.71, 1.2, 1.0, 3.2, 4.8], "RPBE": [-0.8, 1.17, 1.3, 3.4, 5.0], "bonds_at_the_saddle": "Mo–F 2.08 Å, F–Si 2.16 Å", "log10_prefactor": 13.8}, {"step": "MoF5* + SiH3* → MoF4* + SiH3F*", "rev-vdW-DF2": [-0.04, 1.74, -4.5, -1.3, 0.9], "r²SCAN+rVV10": [0.01, 1.83, -5.5, -2.1, 0.2], "optB88-vdW": [0.02, 1.82, -5.4, -2.1, 0.2], "RPBE": [-0.22, 1.58, -2.8, 0.0, 2.1], "bonds_at_the_saddle": "Mo–F 2.84 Å, F–Si 2.97 Å", "log10_prefactor": 13.9}, {"step": "MoF5* → MoF5(g)", "rev-vdW-DF2": [2.6, 2.6, -7.8, -3.1, 0.1], "r²SCAN+rVV10": [2.86, 2.86, -10.6, -5.4, -1.9], "optB88-vdW": [2.7, 2.7, -8.9, -4.0, -0.7], "RPBE": [1.17, 1.17, 7.4, 9.4, 10.8], "log10_prefactor": 19.7}], "SiH4*": [{"step": "SiH4* → SiH3* + H*, with no saddle by assumption", "values": "as above"}, {"step": "SiH4* → SiH3* + H*", "note": "Its top isn't a converged saddle, but is held where a learned potential's was.", "rev-vdW-DF2": [-0.72, 0.2, 10.9, 11.3, 11.6], "r²SCAN+rVV10": [-0.73, 0.23, 10.6, 11.1, 11.4], "optB88-vdW": [-0.76, 0.16, 11.4, 11.7, 11.9], "RPBE": [-0.71, 0.22, 10.7, 11.1, 11.4], "log10_prefactor": 13.1}, {"step": "SiH4* → SiH4(g)", "rev-vdW-DF2": [1.12, 1.12, 4.3, 6.3, 7.6], "r²SCAN+rVV10": [1.26, 1.26, 2.8, 5.1, 6.6], "optB88-vdW": [1.0, 1.0, 5.6, 7.3, 8.5], "RPBE": [0.52, 0.52, 10.7, 11.6, 12.2], "log10_prefactor": 16.1}]}, "the_precursor_alone": {"about": "One dose and purge of the precursor on the clean face at 400 °C, in rev-vdW-DF2's simulation.", "gases_given_off_less_taken_up_per_nm2": {"MoF5(g)": -39, "MoF4(g)": 36, "SiF4(g)": 5.6, "MoF6(g)": 2.5}, "left_on_each_nm2": {"F*": 14}, "one_of_its_routes": "MoF5(g) → MoF4(g) + F*", "steps": [{"step": "MoF5(g) → MoF5*", "values": "as above"}, {"step": "MoF5* → MoF4* + F*", "values": "as above"}, {"step": "MoF4* → MoF4(g)", "rev-vdW-DF2": [2.6, 2.6, -7.7, -3.0, 0.2], "r²SCAN+rVV10": [2.52, 2.52, -6.9, -2.4, 0.7], "optB88-vdW": [2.64, 2.64, -8.1, -3.4, -0.1], "RPBE": [1.23, 1.23, 6.9, 9.0, 10.4], "log10_prefactor": 19.8}]}, "by_thermodynamics": {"about": "Each reactant's most favourable overall reaction by itself or with the film, whatever its rate, among the calculated solids and this network's gases, by rev-vdW-DF2's free energy at 300 °C.", "MoF5": {"reaction": "19/16 Mo5Si3(s) + MoF5(g) → 37/16 Mo3Si(s) + 5/4 SiF4(g)", "electronic energy, and free energy at 200, 300 and 400 °C with each gas at 1 bar, in eV": {"rev-vdW-DF2": [-4.81, -4.66, -4.64, -4.61], "r²SCAN+rVV10": [-5.09, -4.94, -4.91, -4.89], "optB88-vdW": [-4.86, -4.71, -4.69, -4.66], "RPBE": [-4.34, -4.19, -4.16, -4.13]}, "agreement": "The functionals agree on the sign at 300 °C, where they differ by up to 0.75 eV, or 16% of its mean size."}, "SiH4": {"reaction": "1/7 Mo5Si3(s) + SiH4(g) → 5/7 MoSi2(s) + 2 H2(g)", "electronic energy, and free energy at 200, 300 and 400 °C with each gas at 1 bar, in eV": {"rev-vdW-DF2": [-0.77, -1.26, -1.35, -1.44], "r²SCAN+rVV10": [-0.77, -1.25, -1.34, -1.44], "optB88-vdW": [-0.55, -1.04, -1.13, -1.22], "RPBE": [-0.56, -1.04, -1.13, -1.23]}, "agreement": "The functionals agree on the sign at 300 °C, where they differ by up to 0.22 eV, or 18% of its mean size."}}, "decomposition_in_the_gas": {"method": "Single points in Gaussian bases in our DFT code, on PBE0-D3(BJ) structures, for the single steps that a search with the learned potential OrbMol-v2 found likeliest. Saddles have transition-state theory's rates, and bonds that break without one a ceiling, from rejoining at every collision. The rates are for 10 Pa of the vapour in 100 Pa of N2, and are forward ones alone, so less is lost where the products rejoin. Surfaces, chains and routes of several steps aren't counted, and can be far faster. Against 5 measured rates of silanes' and aluminium alkyls' eliminations at high pressure, the rates were off by a mean factor of 18.1 in ωB97M-V, 19.8 in PBE0-D3(BJ) and 86.0 in r²SCAN-D4. As free-energy barriers, in ωB97M-V, 8 differences between them of over 0.2 eV (0.68 on average) were 29% off, and 100% had the right sign. So ωB97M-V missed our pass mark (tenfold, with differences under 50% off and 85% right in sign). No transition metal's rate was checked, nor the slowing at low pressure. These rates aren't in the simulation.", "MoF5": {"fastest_at_400_°C": "MoF5 → MoF4 + F", "log10 of a ceiling on the calculated channels' forward rate per second at 200, 300 and 400 °C": {"ωB97M-V": [-25.5, -18.1, -12.9], "PBE0-D3(BJ)": [-25.1, -17.8, -12.7], "r²SCAN-D4": [-29.7, -21.5, -15.8], "ωB97M(2)": [-26.7, -18.9, -13.6], "CCSD(T)": [-25.3, -17.9, -12.8]}, "notes_on_the_results": {"doubts": ["The splitting of Mo2F10 or Mo3F15 isn't counted as decomposition. In ωB97M-V, 0.483% of the formula units in 10 Pa are single MoF5 at 100 °C, and 100% at 400 °C. The total lacks their reactions with each other, and the oligomers' own channels."]}}, "SiH4": {"fastest_at_400_°C": "SiH4 → SiH2 + H2", "doubts": ["This molecule is one of the check's. At 837 °C and high pressure, ωB97M-V's rate for single molecules is 7.4 times too slow."], "log10 of the calculated channels' forward rate per second at 200, 300 and 400 °C": {"ωB97M-V": [-13.9, -9.4, -6.3], "PBE0-D3(BJ)": [-14.8, -10.2, -6.9], "r²SCAN-D4": [-15.2, -10.5, -7.2], "ωB97M(2)": [-14.9, -10.2, -7.0], "CCSD(T)": [-14.4, -9.8, -6.7]}}}}, "simulated_growth": {"about": "Simulated every 25 °C. Growth is the metal's atoms a nm² in the last cycle, and counts from 0.15. It's unlimited, as in chemical vapour deposition, if it's over 30 or if a dose of the precursor by itself still deposits over a quarter as much after 200 to 1,900 s of it, on the shared steps, which lack any traps or routes that this cycle's add. That deposit may then still be changing, by tenfold or more. What one reactant deposits otherwise is named at about that share, and etching is a net loss of the metal. Such rates assume an endless supply of gas. Self-limited growth needn't be saturated, since the cycle may clear the residues that stop a reactant by itself. A window is where growth is self-limited, the metal's share of the deposit is within 9 at.% of the film's, the precursor doesn't go on depositing with its residues, and no foreign solid is named. One is named only if it's favoured at the end of every dose (in unlimited growth, of the precursor's), among the elements and the incomplete set of compounds, nearly all binary, that were calculated. The face also has to hold over one atom a nm² of each of its foreign elements, even if only in whole ligands, so a solid may be favoured within a window too. Of several, the one that gains most for each of its atoms is named, though another may be more stable. Where the cycles swing, and no solid passes that test in all of them, one that passes it in over half of them is named. All four functionals put every checked deposition from a halide, a carbonyl or RuO4 too far uphill, by about half of its enthalpy's mean size, so a lack of growth, or etching, may be false even where they agree.", "doubt": "Any metal from the precursor by itself grows at this compound face's rates, though it would soon cover the face, so such growth may be false. MoF4 leaves as fast as its vapour pressure in the model allows at 100 to 150 °C in rev-vdW-DF2; 200 to 275 °C in r²SCAN+rVV10; 150 to 225 °C in optB88-vdW. That rate is an upper bound, and the pressure can be several powers of ten off, so any etching, onset or end of growth there is unsure. Growth counts as self-limited at 300 to 650 °C in r²SCAN+rVV10, though it's unlimited at a lower temperature. Only thresholds tell the two apart, so it may still rise in step with the dose. In rev-vdW-DF2 at 275 to 400 °C a dose converts or removes nearly all of the main solid in the one layer within reach, so with a deeper reach it might go on. Near or below the simulated amounts of F*, DFT's layers rebuild the face or react, so their saturation is unsure, and a real face may go on reacting.", "rev-vdW-DF2": {"outcomes": {"50 to 175 °C": "no growth of Mo5Si3", "200 to 250 °C": "self-limited growth, off the film's composition", "275 to 650 °C": "self-limited growth, off the film's composition; a dose converts or removes nearly all of the main solid within reach, so the amounts may depend on that assumed depth"}, "°C": [100, 150, 200, 250, 300, 350, 400], "Mo in a cycle": [0, 0, 0.23, 4.2, 1.4, 3.6, 5.5], "Si in a cycle": [0, 0.008, 0.47, 8.4, 2.7, 7.3, 11], "Mo from the precursor alone": [0, 0, 0, 0, 0, 0, 0], "at_175_°C_where_the_cycles_give_no_growth": {"left_on_each_nm2": {"Si*": 18, "MoF*": 5.3}, "most_limiting_step": "MoF* → Mo* + F*, in the dose and purge of SiH4. Its barrier on the bare face is 1.42 eV. Made ten times faster both ways, it raises the growth a few cycles later from 0.035 to 0.34, the most of 19 tried that pile up no residue. Over the last 20 of 200 more cycles the mean growth is 0.34 with that haste, and 0.035 without. It makes a bare adatom, which real growth may not need."}}, "r²SCAN+rVV10": {"outcomes": {"50 to 200 °C": "no growth of Mo5Si3", "225 to 275 °C": "unlimited growth, off the film's composition", "300 to 650 °C": "self-limited growth, off the film's composition; a dose converts or removes nearly all of the main solid within reach, so the amounts may depend on that assumed depth"}, "°C": [100, 150, 200, 250, 300, 350, 400], "Mo in a cycle": [0, 0, 0.08, 2.1, 1.9, 1.8, 1.9], "Si in a cycle": [0, 0, 0.16, 4.2, 3.8, 3.6, 3.8], "Mo from the precursor alone": [0, 0, 0.025, 0.64, 0, 0, 0], "at_200_°C_where_the_cycles_give_no_growth": {"left_on_each_nm2": {"Si*": 18, "MoF*": 5.2, "H*": 0.092}, "most_limiting_step": "MoF* → Mo* + F*, in the dose and purge of SiH4. Its barrier on the bare face is 1.46 eV. Made ten times faster both ways, it raises the growth a few cycles later from 0.08 to 0.76, the most of 20 tried that pile up no residue. Over the last 20 of 200 more cycles the mean growth is 0.76 with that haste, and 0.08 without. It makes a bare adatom, which real growth may not need."}}, "optB88-vdW": {"outcomes": {"50 to 175 °C": "no growth of Mo5Si3", "200 to 225 °C": "self-limited growth, off the film's composition", "250 to 650 °C": "self-limited growth, off the film's composition; a dose converts or removes nearly all of the main solid within reach, so the amounts may depend on that assumed depth"}, "°C": [100, 150, 200, 250, 300, 350, 400], "Mo in a cycle": [0, 0, 0.27, 0.22, 0.42, 0.84, 2.7], "Si in a cycle": [0, 0.0095, 0.54, 0.45, 0.85, 1.7, 5.3], "Mo from the precursor alone": [0, 0, 0.06, 0, 0, 0, 0], "at_175_°C_where_the_cycles_give_no_growth": {"left_on_each_nm2": {"Si*": 18, "MoF*": 5.3}, "most_limiting_step": "MoF* → Mo* + F*, in the dose and purge of SiH4. Its barrier on the bare face is 1.41 eV. Made ten times faster both ways, it raises the growth a few cycles later from 0.041 to 0.4, the most of 14 tried that pile up no residue. Over the last 20 of 200 more cycles the mean growth is 0.4 with that haste, and 0.041 without. It makes a bare adatom, which real growth may not need."}}, "RPBE": {"outcomes": {"50 to 200 °C": "no growth of Mo5Si3", "225 to 375 °C": "no growth of Mo5Si3; a dose converts or removes nearly all of the main solid within reach, so the amounts may depend on that assumed depth", "400 to 450 °C": "self-limited growth, off the film's composition; a dose converts or removes nearly all of the main solid within reach, so the amounts may depend on that assumed depth", "475 °C": "no growth of Mo5Si3; a dose converts or removes nearly all of the main solid within reach, so the amounts may depend on that assumed depth", "500 to 650 °C": "etching; a dose converts or removes nearly all of the main solid within reach, so the amounts may depend on that assumed depth"}, "°C": [100, 150, 200, 250, 300, 350, 400], "Mo in a cycle": [0, 0, 0, 0, 0, 0.03, 0.19], "Si in a cycle": [0, 0, 0, 0, 0, 0.06, 0.39], "Mo from the precursor alone": [0, 0, 0, 0, 0, 0, 0], "at_375_°C_where_the_cycles_give_no_growth": {"left_on_each_nm2": {"Si*": 18}, "most_limiting_step": "MoF4* → MoF3* + F*, in the dose and purge of MoF5. Its barrier on the bare face is 0.20 eV. Made ten times faster both ways, it raises the growth a few cycles later from 0.083 to 1.2, the most of 30 tried that pile up no residue. Over the last 20 of 200 more cycles the mean growth is 1.2 with that haste, and 0.084 without."}}, "rev-vdW-DF2, if every adsorbate crowds every other": {"50 to 300 °C": "no growth of Mo5Si3", "325 to 350 °C": "self-limited growth, off the film's composition", "375 to 650 °C": "no growth of Mo5Si3"}, "rev-vdW-DF2, if a metal atom can join or leave the film with one halogen, as at a kink": {"50 to 100 °C": "self-limited growth, off the film's composition", "125 to 350 °C": "self-limited growth, off the film's composition; a dose converts or removes nearly all of the main solid within reach, so the amounts may depend on that assumed depth", "375 to 650 °C": "etching; a dose converts or removes nearly all of the main solid within reach, so the amounts may depend on that assumed depth"}}, "one_simulated_cycle": {"about": "Cycle 3 of rev-vdW-DF2's simulation at 300 °C, on each nm². Only the largest amounts are given.", "doses": [{"dose": "MoF5", "gases_given_off_less_taken_up": {"MoF5(g)": -110, "MoF4(g)": 110, "SiF4(g)": 22, "SiF2(g)": 5.9, "MoF6(g)": 2.4}, "left_after_its_purge": {"F*": 12}, "change_in_solids": {"Mo(s)": 6.0, "MoSi2(s)": -5.0, "Mo3Si(s)": 0.1}}, {"dose": "SiH4", "gases_given_off_less_taken_up": {"H2(g)": 67, "SiH4(g)": -36, "SiH2F2(g)": 5.8, "SiF2(g)": 0.083, "SiH3F(g)": 0.067, "SiHF3(g)": 0.022}, "left_after_its_purge": {"Si*": 18}, "change_in_solids": {"MoSi2(s)": 6.3, "Mo(s)": -6.0, "Mo3Si(s)": -0.1}}]}, "simulated_window_up_to_400_°C": {"rev-vdW-DF2": "none", "r²SCAN+rVV10": "none", "optB88-vdW": "none", "RPBE": "none", "agreement": "No functional has one.", "rev-vdW-DF2, if every adsorbate crowds every other": "none", "rev-vdW-DF2, if a metal atom can join or leave the film with one halogen, as at a kink": "none", "self-limited growth, without the window's other conditions": {"rev-vdW-DF2": "200 to 400 °C", "r²SCAN+rVV10": "300 to 400 °C", "optB88-vdW": "200 to 400 °C", "RPBE": "400 °C"}}}